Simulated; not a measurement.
{"formula": "Ce3ThO8", "space_group": "Pm-3m", "property": "effective masses", "method": {"name": "r²SCAN without spin–orbit coupling or phonons, as the bare bands' conductivity masses, averaged over each edge's carriers at 300 K", "program": "The DFT code and BoltzTraP2 26.3.1"}, "notes": ["The distance to the next band is the least at one k-point, among the states within 0.1 eV of the edge.", "In reality an actinide's 5f bands are much changed by spin–orbit coupling and by correlation, which are left out, so the figures for any edge that is made of them are only a rough guide.", "The remaining notes are on the crystal's structure and ground state.", "The gap in r²SCAN is typically 20 to 30% too narrow, by our tests.", "With spin–orbit coupling a gap in r²SCAN is usually too narrow, so it needn't be nearer the real one than the gap without."], "caution": "Some of these results are doubtful; see the notes after them.", "values": {"electron_mass_mₑ": 20, "electron_density_of_states_mass_mₑ": 28, "effective_density_of_conduction_states_at_300_K_per_cm3": 3.8e+21, "conduction_bottom_at": "X", "distance_to_the_next_conduction_band_eV": 0.0, "hole_mass_mₑ": 1.3, "hole_density_of_states_mass_mₑ": 2.7, "effective_density_of_valence_states_at_300_K_per_cm3": 1.1e+20, "valence_top_at": "M", "distance_to_the_next_valence_band_eV": 0.23}, "structure": {"cell": {"a": 5.481}, "sites": [["Ce", "3c", 0, 0.5, 0.5], ["Th", "1a", 0, 0, 0], ["O", "8g", 0.2523, 0.2523, 0.2523]], "relaxed_in": "r²SCAN", "starting_structure": "a calculated one from the Alexandria database"}, "ground_state": {"method": "r²SCAN", "program": "dft", "energy_above_hull_meV_per_atom": 7, "magnetic_order": "none"}, "notes_on_the_results": {"notes": ["With spin–orbit coupling the conduction bottom is at R, so the electrons' masses may differ from these.", "The conduction band may be cerium's 4f, which r²SCAN misplaces."], "on_the_method": {"known_error": "We have no test on bands as narrow as its electrons', whose masses depend strongly on the functional, and whose real carriers often hop as small polarons."}}, "run_times": {"this_property": ["r²SCAN single point with band energies, 2 runs (12 atoms, 54 k-points): 7 s (bands at 28 k-points) and 8 s (bands at 95 k-points) on 4 vCPUs (AMD EPYC).", "r²SCAN single point with band energies, 3 runs (12 atoms, 54 k-points): from 6 s to 21 s (both of those: bands at 320 k-points) on 16 vCPUs, summing to 36 s.", "BoltzTraP2, band interpolation and Boltzmann transport (12 atoms, 21 bands, 225 irreducible k-points): 17 s on 4 vCPUs (Intel Xeon).", "Together these used 12 vCPU-minutes."]}}